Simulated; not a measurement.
{"formula": "Ni2RhInB", "space_group": "P4/mmm", "property": "orbital make-up of the electronic states", "method": {"name": "r²SCAN, with Löwdin's projections of the states", "program": "our DFT code", "known_error": "In our tests on 61 crystals, our DFT code and VASP agreed within 0.05 eV on a centre and 1 point on a share nine times in ten, but another choice of orbitals often changes a share by 10 to 60% of itself, and typically moves a centre by 0.1 eV, or by 0.3 for an early metal's d and 0.7 for a metal's p."}, "notes": ["Our DFT code projects the states on free atoms' orbitals, made orthogonal by Löwdin's method, and our own script averages over energy, so counts and shares are approximate.", "A shell's centre is the mean energy of the middle 80% of its filled states, over all its element's atoms, and its marks are the means around their 10% and 90% points. Its count includes its share of the bonds, so a formally empty shell has one too.", "Energies are from the Fermi level, and states are counted down to −12 eV, or −17 for In 5s, In 5p and B 2p. A shell may have gaps between its marks, so its centre is a mean and needn't be a level. Weight in a distant band can pull a mark far out, and the centre too.", "Densities of states are of both spins, and are converged to about 5%, except beside narrow peaks and in dips. Those at the Fermi level are averaged over about 0.1 eV, so beside a steep edge they take in its tail.", "The rest of the states lies in shells that aren't named, such as most elements' outer s, or in no orbital, as between the atoms. Most metals' empty p shells aren't projected on, so their neighbours' counts and shares take in part of that weight.", "These states are calculated without spin–orbit coupling, which would split In 5p."], "values": {"filled_shells": {"Ni 3d": {"electrons_per_atom": 8.9, "centre_eV": -2.15, "lower_mark_eV": -4.2, "upper_mark_eV": -1.0}, "Rh 4d": {"electrons_per_atom": 8.3, "centre_eV": -3.36, "lower_mark_eV": -6.1, "upper_mark_eV": -1.2}, "In 5s": {"electrons_per_atom": 1.1, "centre_eV": -6.85, "lower_mark_eV": -8.1, "upper_mark_eV": -4.0}, "In 5p": {"electrons_per_atom": 2.2, "centre_eV": -3.92, "lower_mark_eV": -7.7, "upper_mark_eV": -1.7}, "B 2p": {"electrons_per_atom": 2.6, "centre_eV": -4.98, "lower_mark_eV": -7.3, "upper_mark_eV": -2.3}}, "states_at_the_fermi_level_per_eV_per_atom": 0.62, "mean_states_per_eV_per_atom_in_ranges_from_the_fermi_level": {"−1.5 to 0 eV": 0.97, "−0.3 to 0 eV": 0.44, "0 to 0.3 eV": 0.61, "0 to 1.5 eV": 0.38}, "shares_at_the_fermi_level_percent": {"Ni 3d": 46, "Rh 4d": 24, "In 5p": 13, "B 2p": 10, "In 5s": 1, "the rest": 6}, "states_at_the_fermi_level_per_eV_per_atom_of_its_element": {"Ni 3d": 0.71, "Rh 4d": 0.73, "In 5s": 0.022, "In 5p": 0.41, "B 2p": 0.3}}, "structure": {"cell": {"a": 3.916, "c": 4.053}, "sites": [["Ni", "2e", 0, 0.5, 0.5], ["Rh", "1a", 0, 0, 0], ["In", "1c", 0.5, 0.5, 0], ["B", "1b", 0, 0, 0.5]], "relaxed_in": "r²SCAN", "starting_structure": "a calculated one from the Alexandria database"}, "ground_state": {"method": "r²SCAN", "program": "our DFT code", "energy_above_hull_meV_per_atom": 91, "magnetic_order": "none"}, "notes_on_the_results": {"notes": ["Within 1.5 eV of the Fermi level the density of states, per eV and atom and averaged over about 0.1 eV, is highest (2.52) at −1.40 eV. It stays above half of that from −2.33 to −1.12 eV, which reaches beyond those 1.5 eV. Within 1.5 eV of the Fermi level it is lowest (0.13) at −0.55 eV."]}, "run_times": {"this_property": ["Our DFT code, r²SCAN single point with density of states (5 atoms, 9×9×9 k-mesh, 4,624-point k-mesh for the density of states): 30 s on 4 vCPUs (AMD EPYC)."]}}